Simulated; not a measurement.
{"formula": "MoTeO6", "space_group": "R-3", "property": "elastic stiffness", "method": {"name": "r²SCAN, from the stresses under strains of about 1% with the atoms relaxed, at 0 K", "program": "dft", "known_error": "In our tests of r²SCAN on semiconductors and insulators without moments, the bulk modulus was typically 6% from the measured one (167 crystals), and the shear modulus 4%, mostly too high (57)."}, "notes": ["The constants are the independent ones, in Voigt's notation, with x along a and y in the plane of a and b.", "The first three moduli are a polycrystal's, as Hill's means of Reuss's and Voigt's bounds, and they give the sound speeds and the Debye temperature. The hydrostatic bulk modulus is a single crystal's, in the limit of zero pressure. The minimum conductivity is Cahill's estimate of what vibrations alone would carry in the same solid fully disordered, at high temperature, and isn't the crystal's.", "An elastically stable crystal can still have unstable vibrations.", "The values leave out spin–orbit coupling.", "The remaining notes are on the crystal's structure and ground state.", "The gap in r²SCAN is typically 20 to 30% too narrow, by our tests."], "caution": "Some of these results are doubtful; see the notes after them.", "values": {"bulk_modulus_GPa": 78.2, "shear_modulus_GPa": 104, "young_modulus_GPa": 216, "poisson_ratio": 0.04, "elastically_stable": true, "elastic_constants_GPa": {"C11": 191, "C12": -55.7, "C13": 63.4, "C33": 275, "C44": 144, "C14": -64.2, "C15": 4.1}, "density_g_per_cm3": 5.49, "hydrostatic_bulk_modulus_GPa": 67.6, "bulk_modulus_bounds_GPa": [67.6, 88.7], "shear_modulus_bounds_GPa": [86.7, 121], "universal_anisotropy_index": 2.3, "bulk_over_shear_modulus": 0.75, "young_moduli_along_x_y_z_GPa": [136, 136, 215], "linear_compressibilities_along_x_y_z_per_TPa": [7.25, 7.25, 0.29], "longitudinal_sound_speed_km_per_s": 6.28, "transverse_sound_speed_km_per_s": 4.35, "mean_sound_speed_km_per_s": 4.73, "debye_temperature_K": 614, "minimum_lattice_thermal_conductivity_W_per_m_K": 1.6}, "structure": {"cell": {"a": 5.05, "c": 13.12}, "sites": [["Mo", "3a", 0, 0, 0], ["Te", "3b", 0, 0, 0.5], ["O", "18f", -0.0002, 0.3927, 0.2506]], "relaxed_in": "r²SCAN", "starting_structure": "a calculated one from the Alexandria database"}, "ground_state": {"method": "r²SCAN", "program": "dft", "energy_above_hull_meV_per_atom": 56, "magnetic_order": "none"}, "notes_on_the_results": {"notes": ["The crystal is so anisotropic that its polycrystal's shear modulus, and what follows from that, is only a rough guide."]}, "run_times": {"this_property": ["r²SCAN relaxation in a fixed cell for the elastic constants, 4 runs (8 atoms, 6×6×6 k-mesh): from 9 s to 13 s (both of those: 4 steps) on 16 vCPUs (AMD EPYC), summing to 43 s.", "r²SCAN relaxation in a fixed cell for the elastic constants (8 atoms, 6×6×6 k-mesh, 2 steps): 6 s on 4 vCPUs (AMD EPYC).", "Together these used 12 vCPU-minutes."]}}